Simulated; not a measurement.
{"formula": "CaMgZnGa", "space_group": "F-43m", "property": "plasma frequency and Fermi velocity", "method": {"name": "r²SCAN", "program": "The DFT code and BoltzTraP2 26.3.1", "known_error": "In our tests on 28 metals, its plasma frequencies missed the measured ones by 13% in the median and were mostly too high, most of all in the magnets Fe and FeSn, at 1.7 and 2.6 times the measured."}, "notes": ["BoltzTraP2 interpolated the bands from 220 irreducible k-points. The sums over the Fermi surface are at 300 K, without spin–orbit coupling. The plasma frequency is Drude's, unscreened. All electrons are taken to have one mean free path λ, which isn't calculated. Correlations that make electrons heavier are left out."], "structure": {"cell": {"a": 6.902}, "sites": [["Ca", "4a", 0, 0, 0], ["Mg", "4b", 0.5, 0.5, 0.5], ["Zn", "4c", 0.25, 0.25, 0.25], ["Ga", "4d", 0.75, 0.75, 0.75]], "relaxed_in": "r²SCAN", "starting_structure": "a calculated one from the Alexandria database"}, "values": {"plasma_frequency_eV": 6.25, "rms_fermi_velocity_1e5_m_per_s": 11.1, "resistivity_times_mean_free_path_1e-16_ohm_m2": 13.9}, "ground_state": {"method": "r²SCAN", "program": "dft", "energy_above_hull_meV_per_atom": 80, "magnetic_order": "none"}, "notes_on_the_results": {"notes": ["On their own k-mesh, these sums have 0.25 states per eV and atom at the Fermi level."]}, "run_times": {"this_property": ["r²SCAN single point with band energies, 5 runs (4 atoms, 8×8×8 k-mesh): from 9 s (bands at 45 k-points) to 18 s (bands at 320 k-points) on 4 vCPUs (AMD EPYC), summing to 62 s.", "BoltzTraP2, band interpolation and Boltzmann transport, 3 runs (4 atoms, 2 bands): from 6 s (104 irreducible k-points) to 7 s (45 irreducible k-points) on 4 vCPUs (AMD EPYC), summing to 19 s.", "Together these used 5.4 vCPU-minutes."]}}